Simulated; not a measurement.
{"film": "RuAl", "face": "RuAl(110)", "precursor": "Ru(EtCp)2", "co_reactants": ["AlCl3", "H2"], "abbreviations": {"EtCpH": "1-ethylcyclopentadiene, C7H10", "EtCp": "ethylcyclopentadienyl, C7H9"}, "about": "A calculated cycle of thermal atomic layer deposition (ALD), in growth on one face of the film itself, so it says nothing of nucleation on another material. Its values are calculated, and use a measurement only where they say so. The precursor and the process may never have been tried, and volatility wasn't calculated. * marks an adsorbed species, (g) a gas and (s) a solid. Formulas show which atoms are joined, and no multiple bonds.", "caveat": "In rev-vdW-DF2's tests of this slab with Cl, CO and an adatom, a finer k-mesh than the energies' moved an energy of adsorption by up to 0.007 eV (0.4%), a wider cell (where the site was the same) by 0.01 eV (0.6%), and more held layers by 0.05 eV (2.7%), where the percentages are of those energies' mean size. The clean slab has no moment in rev-vdW-DF2, but r²SCAN+rVV10 has a magnetic state that is 1 meV an atom lower, which isn't used.", "series": ["Thermal ALD on RuAl(110) with AlCl3 and then H2, in which the metal's precursor changes", "Thermal ALD on RuAl(110) from Ru(EtCp)2, in which the co-reactant changes", "Thermal ALD from Ru(EtCp)2 and AlCl3 and then H2, in which the film or its face changes"], "conditions": "Ru(EtCp)2 at 10 Pa for 2 s, then AlCl3 at 100 Pa for 10 s, then H2 at 100 Pa for 10 s, each followed by 5 s in vacuum. Single AlCl3 units are in equilibrium with larger molecules, which are taken to land as such units with no barrier.", "method": {"slab": "The slab was cut from the crystal at rev-vdW-DF2's lattice (a = 2.993 Å), and is 6.3 Å thick, with its lowest 50% of atoms held and Al and Ru outermost. In rev-vdW-DF2 its surface energy is 42% above that of the lowest face that was tried, (100), at chemical potentials midway between those of the film's equilibria with its two neighbouring solids.", "dft": "Plane-wave PAW DFT in our DFT code. Each adsorbed fragment and each step was calculated alone on a slab about 11 to 14 Å wide. Learned potentials proposed poses and paths, and rev-vdW-DF2 gave the structures and the adsorbates' harmonic vibrations. r²SCAN+rVV10, optB88-vdW and RPBE are single points on those. optB88-vdW is close kin to rev-vdW-DF2, so their agreement shows little. RPBE has no dispersion, and can leave a molecule unbound on those structures, which acts as a false barrier to its landing, so its kinetics means little for bulky precursors. r²SCAN+rVV10 would make this slab a magnet, so for states with a moment it ran without spin, and rev-vdW-DF2's change with spin was added. ", "network": "The steps were listed by rule: the loss of each ligand, the scissions of small fragments, chosen transfers of H and of ligands, and the ways to volatile products. A step outside that list may be faster. A metal complex or silane that any of our cycles doses is taken only in the pose in which it lands, even where a step makes it on the face. Some have a form that is lower by 0.2 to about 2 eV, so such a step can be far too slow. A larger ligand breaks down only by the one or two routes that a rough search with the learned potential PET-MAD found easiest, and takes H in one order. That choice matters: for one Ru precursor, adding other cycles' carbon fragments cut the growth 7 to 600 times, and the precursor's own deposition thousands of times. The co-reactant by itself runs on all this cycle's steps, which depend on the precursor's ligands, so its own deposit, and whether growth counts as self-limited, can differ greatly between cycles on one face.", "rates": "Harmonic transition-state theory, on the adsorbates' own modes less a saddle's lowest, with those under 50 cm⁻¹ raised to that, and ideal gases with their full entropy. There's no tunnelling, and equivalent paths count once. Diffusion and a molecule's landing in its adsorbed state are assumed to have no barrier. An atom joins or leaves a solid, with no barrier, as a bare adatom. On a flat face a lone one usually lies well above the solid, so the last ligand may leave more easily at a real step or island. A metal atom can also do so with one of the face's O, as at a kink, and in a further run with one halogen. Either can give etching, which may or may not be real. Where DFT's layers of a compound film's own elements, or of Al or Zn, gather into islands, atoms also pass straight between those and the solids, which can speed etching as well as growth, though a step's values are a lone adatom's. Other atoms first have to leave theirs.", "simulation": "Our own mean-field rate equations, with 15 sites a nm² and nothing fitted to measurements, ran from the clean face for up to 100 cycles. Residues can go on building up for thousands, so even a growth that isn't marked as still changing may later fall, or stop. By-products never return, one with a metal, Si or B but no C or H leaves no faster than its vapour pressure in that functional allows (where it isn't also a reactant, and the calculated solids and 100 Pa of O2 can make it up; RPBE's is often many powers of ten above the others', and can give false etching), and the face keeps its structure. In a cycle, residues stay on top and block the face, and a solid that their chemical potentials favour is only noted. The precursor was also run by itself, on the steps that all its cycles on this face share, and once more with its metal's carbides, nitrides, oxides and phosphides free to grow and one atomic layer of the film within reach. Any carbon of its own can also become graphite, with no barrier, in a third such run, and in no other. In those three its own O, and its N except on a nitride, are crowded as its other fragments are. No other solid has a surface of its own, so the model can miss the growth of an oxide that ends a real window. The cycles ended sooner only where they repeated exactly, or were very slow to integrate. Any others are marked as still changing if their deposit varied by over 5% plus 0.005 atoms a nm² in the last 30, unless they swing. A swing's mean can depend on the time steps. The metal and each calculated compound of the film's two elements can grow, with no barrier to nucleation or to mixing, though a bare metal atom reaches a compound only through its pure solid, and one atomic layer of the earlier film can react in each cycle, or in the whole of a reactant's run by itself. Many windows rest on that depth. Bare foreign adatoms that are under 1e-20 a site name no solid, unless the face also holds islands of them, or bare carbon chains. A gas whose solids weren't calculated is assumed to have another halide's vapour pressure: RuCl3 takes RuI3's. In rev-vdW-DF2 at 300 °C, 37 pairs of one metal's like chlorides, bromides and iodides, of which at least one was under 100 Pa, differed by a mean 0.8 powers of ten (6% of the free energy of vaporisation), and Mo's and Rh's fluorides by up to 4.", "crowding": "A fragment's binding weakens as in DFT's layers of it, or of one with the same two or more atoms other than H, and steeply beyond the densest, which a small cell can make too sharp for a large ligand. Any other, and NH3, is raised by the layer's spreading pressure times its van der Waals footprint, and if it's volatile by at most its binding. Any attraction in DFT's layers is left out, unless single atoms gather into islands. A gas with a calculated vapour pressure counts as volatile above 1e-4 Pa, a sharp switch that can itself start or stop the growth. Only this cycle's own layers lend their curves, so another cycle on this face may crowd the same fragment differently. A molecule that may lie on top of the layer takes almost no room, so one that evaporates slowly can pile up past a layer. A metal complex's saddle is raised as its reactants are, and any other by the mean of its two sides. There are no hydrogen bonds between unlike species, so NH3 and H2O are hindered too much. In 5678 of our rev-vdW-DF2 calculations of a fragment or a saddle in a layer of another, made after this rule was chosen, the mean rise was 0.52 eV, and 0.80 eV by this rule, whose mean error was 0.50 eV (77% of the rises' mean size). 40% of those layers were of O, CO, Cl or F, and 75% on pure metals. A full layer can jam, since a step's products need their whole size in it, which can give a false lack of growth. Growth can be very sensitive to those sizes: making one residue 7% smaller cut one cycle's a hundredfold, and giving fragments that differ only in H their own sizes, in place of one, moved some onsets by over 200 K, in several functionals alike. The model also assumes that H crowds only H, that bare metal atoms crowd only each other, that a co-reactant's own O, N, halogen, Si, B, Al or Zn species crowd only each other (but for O beside a halide or oxide precursor), and that all the rest crowd each other. In DFT's layers those groups do crowd each other. The assumption stands in for a real layer's defects and for reactions on top of it, so the groups' amounts can add up to more than a real face holds. One further run has a single group. Where a layer was calculated in two cells, and its lone fragment binds more strongly in the wider one than in the narrower, that gain is left out, as is any smaller repulsion."}, "checks_against_measurements": ["This model missed our pass mark against published processes (70% of each outcome right, and temperatures within 50 K, better than guessing their median and 75% in order). So did an earlier version, whose cases guided its changes. It ran at its own doses, on flat faces, and is fitted to no case, but wasn't built blind to any. Growth counted, self-limited or not, at any temperature that the paper tried, unless one foreign solid stayed favoured. The figures are rev-vdW-DF2's. Its new cases are too few for a pass. Of 6 processes that grew the metal, it grew it in 3, but all of those are just old cases with one more dose. In 6 that grew an oxide or a nitride, it grew no metal, but nothing else either. For 7 precursors, its temperatures of decomposition were a mean 219 K from the published ones (42% of the absolute temperature; +162 K with its sign), or 120 K (23%; +40 K) if their carbon can become graphite, against 85 K for guessing their median. Many of the published ones are only upper bounds, and one is disputed. On the old cases, which are no test of the changes, it grew the metal in 19 of the 24 that did (RPBE in 4, and rev-vdW-DF2 in 2 if every adsorbate crowds every other), and wrongly in 3 of the 11 that didn't. It was off by 78 K (16%; +58 K) in 18 lowest reported temperatures of growth, against 47 K for guessing, and by 267 K (50%; +255 K) in 8 of decomposition, or 126 K (24%; +37 K) with graphite, against 86 K. Temperatures outside 50 to 650 °C count as those ends, and without graphite 9 of the 15 precursors didn't decompose below 650 °C. Most of the processes that grew the metal burn the ligands of Ru, Rh or Ir, and none confirms the model's growth from a chloride, or of a silicide or an aluminide.", "The model also missed our pass mark on published processes for Co, Cu, Ni, Pt, W and four nitrides, with no silicide or aluminide among them. They were listed beforehand, but the model was then changed after runs on closely related cycles, and a few weren't calculated. In rev-vdW-DF2 it grew the metal in 13 of 15 that did (7 if every adsorbate crowds every other, and 4 in RPBE), though two of those were only a Cu precursor's own decomposition. The count stayed at 13 until more of nitrogen's steps were added, which made it 14, but that came after these results had been seen, so the gain is no test. It grew the metal in just 2 of 12 more that had been set aside as poorer tests. It grew a conducting nitride in 2 of 10 that did, and only from 450 °C. Of 28 that gave an oxide, another nitride or nothing, it wrongly grew the conductor in 11 (4 with that crowding), and nothing in 14. With O₂ or O₃ as the only co-reactant, all 12 processes of Co, Cu, Ni and W really gave oxides, but it gave the metal in 7. It was off by a mean 122 K (23% of the absolute temperature; +89 K with its sign) in 11 lowest reported temperatures of growth, most of all on the nitrides, against 79 K for guessing their median. In 11 temperatures of decomposition, many only bounds and none on Cu or Ni, it was off by 264 K (51%; +264 K), or 135 K (26%; +84 K) with graphite, against 66 K. Those figures count as 650 °C the 2 that didn't grow below that, and the 7 that didn't decompose (1 with graphite).", "Against the tabulated enthalpies of 26 whole reactions of 12 precursors (halides, carbonyls and RuO₄), for each molecule of precursor, the mean absolute error was 1.57 eV (47% of the mean size) in rev-vdW-DF2, 1.59 (47%) in r²SCAN+rVV10, 1.94 (57%) in optB88-vdW and 1.76 (52%) in RPBE. Every one was too far uphill in every method, so the methods' spread doesn't show this error. VASP repeated three of them in all but RPBE, and was a further 0.05 to 0.36 eV uphill (2% to 13% of the error). In rev-vdW-DF2, 93 differences between them of over 0.3 eV (5.1 on average) were 15% off, and 95% had the right sign. So rev-vdW-DF2 missed our pass mark (0.5 eV and 15%). For 3 that burn two precursors' ligands, the mean absolute error was 5.53 eV (8.9% of the mean size) in rev-vdW-DF2, 4.46 (7.1%) in r²SCAN+rVV10, 5.67 (9.1%) in optB88-vdW and 4.88 (7.8%) in RPBE. So rev-vdW-DF2 missed our pass mark (the same).", "Against 15 barriers of small molecules on Ru, Rh, Ir and NiAl, derived from measurements (three are those of functionals that match molecular beams, one of them RPBE), the mean absolute error was 0.41 eV (46% of the mean size) in rev-vdW-DF2, 0.50 (55%) in r²SCAN+rVV10, 0.35 (39%) in optB88-vdW and 0.16 (18%) in RPBE. On average rev-vdW-DF2 put the 7 from the gas 0.56 eV (77%) too low, the 5 splittings on the surface 0.29 eV (31%) too low and the 3 recombinations 0.28 eV (22%) too high. In rev-vdW-DF2, 29 differences between them of over 0.2 eV (0.87 on average) were 58% off, and 86% had the right sign. So rev-vdW-DF2 missed our pass mark (0.2 eV and 25%, with differences under 50% off and 85% right in sign). RPBE met it. Trends between faces are barely tested. No measured case had a halogen, a precursor or a large ligand, or was on Mo or a silicide.", "Against 9 binding energies of H, O and small molecules on Ru, Rh and Ir, derived from measurements, the mean absolute error was 0.33 eV (29% of the mean size) in rev-vdW-DF2, 0.49 (43%) in r²SCAN+rVV10, 0.33 (29%) in optB88-vdW and 0.29 (25%) in RPBE. In rev-vdW-DF2, all of them were too strong. RPBE's error is mostly that of NH₃ and two alkanes, which it binds too weakly or not at all. In rev-vdW-DF2, 7 differences between them of over 0.2 eV (0.61 on average) were 25% off, and 100% had the right sign. So rev-vdW-DF2 missed our pass mark (0.2 eV and 25%, with differences under 50% off and 85% right in sign). Trends between faces are barely tested. No measured case had a halogen, a precursor or a large ligand, or was on Mo or a compound."], "this_network": {"fragments": 86, "steps": {"with a saddle": 101, "with no saddle on their lowest proposed path": 2, "with an estimated top": 3, "dropped, since a fragment of theirs falls apart by itself": 1}, "layers": 11}, "how_steps_are_given": "Each functional's list is the reaction energy and the barrier (electronic, in eV), and log10 of the rate constant per second at 200, 300 and 400 °C. All are for the bare face, and count from reactants that lie apart, so crowding changes them. A rate is the constant times each reactant's coverage, and a landing's is for one site at its dose's pressure. The bonds and the prefactor are rev-vdW-DF2's, and the prefactor goes with the electronic barrier at 300 °C. The lists of fastest steps rank only scissions, chosen transfers and desorption, and not additions or most other reverse steps, which may be faster.", "cycle": {"simulation": "rev-vdW-DF2's at 400 °C", "outcome": "self-limited growth", "its last cycle's balance for each Ru atom, to two figures, without traces but with side reactions, which an endless supply of gas can make huge": "Ru(EtCp)2(g) + 1.1 AlCl3(g) + 19 H2(g) → 0.99 RuAl(s) + 0.078 AlCl(g) + 0.77 C2H4(g) + 12 CH4(g) + 3.2 HCl(g)", "route": "One closed route along that cycle's net flows, for one unit of RuAl. Others run beside it, so its net reaction needn't be the balance.", "net": {"reaction": "Ru(EtCp)2(g) + AlCl3(g) + 41/2 H2(g) → RuAl(s) + 14 CH4(g) + 3 HCl(g)", "electronic energy, and free energy at 200, 300 and 400 °C with each gas at 1 bar, in eV": {"rev-vdW-DF2": [-12.38, -7.4, -6.94, -6.42], "r²SCAN+rVV10": [-14.12, -9.15, -8.69, -8.16], "optB88-vdW": [-12.13, -7.15, -6.69, -6.17], "RPBE": [-14.37, -9.4, -8.94, -8.41]}, "agreement": "The functionals agree on the sign at 300 °C, where they differ by up to 2.25 eV, or 29% of its mean size.", "by_other_methods": {"about": "Enthalpy at 298 K, partly from measurement. The gases and the solid's free atoms are in each method, in Gaussians, with rev-vdW-DF2's vibrations. The atoms condense by their elements' measured enthalpies of sublimation (CRC Handbook, 2000), and a compound forms from its elements in rev-vdW-DF2. It has no spin–orbit coupling, whose lowering of a heavy atom would put deposition further downhill. No rate or simulation uses it. Against the tabulated enthalpies of 12 reductions of gaseous halides and oxides by H₂, the mean absolute error was 0.46 eV (20% of the mean size) in ωB97M-V, 0.55 (23%) in ωB97M(2) and 0.35 (15%) in CCSD(T). So ωB97M-V missed our pass mark (0.5 eV and 15%). On the 26 reactions by which the slabs' methods were checked, the mean absolute error was 0.72 eV (21% of the mean size) in ωB97M-V, 0.85 (25%) in ωB97M(2) and 0.32 (9.4%) in CCSD(T). On the 3 that burn ligands, the mean absolute error was 1.68 eV (2.7% of the mean size) in ωB97M-V, 1.68 (2.7%) in ωB97M(2) and 0.32 (2.1%) in CCSD(T) (on the 1 that gave a value). No scored case had Rh or Ir.", "enthalpy_at_25_°C_eV": {"CCSD(T)": -10.15, "ωB97M-V": -10.93, "ωB97M(2)": -10.22}}}, "doses": [{"dose": "Ru(EtCp)2", "sum": "Ru(EtCp)2(g) + Al* → RuAl(s) + 9 H2(g) + 14 C*", "steps": [{"step": "Ru(EtCp)2(g) → Ru(EtCp)2*", "rev-vdW-DF2": [-1.3, 0.0, 3.7, 3.6, 3.6], "r²SCAN+rVV10": [-1.5, 0.0, 3.7, 3.6, 3.6], "optB88-vdW": [-1.35, 0.0, 3.7, 3.6, 3.6], "RPBE": [0.49, 0.49, -6.4, -5.5, -4.8]}, {"step": "Ru(EtCp)2* → Ru(cyclo[C(CH2CH2)CHCHCHCH])(EtCp)* + H*", "rev-vdW-DF2": [-1.45, 0.7, 6.2, 7.3, 8.0], "r²SCAN+rVV10": [-1.72, 0.69, 6.3, 7.4, 8.1], "optB88-vdW": [-1.18, 0.8, 5.1, 6.4, 7.2], "RPBE": [-0.35, 1.01, 2.9, 4.6, 5.7], "bonds_at_the_saddle": "C–H 1.61 Å", "log10_prefactor": 13.4}, {"step": "Ru(cyclo[C(CH2CH2)CHCHCHCH])(EtCp)* → Ru(EtCp)* + cyclo[C(CH2CH2)CHCHCHCH]*", "rev-vdW-DF2": [-0.63, 0.61, 6.7, 7.9, 8.7], "r²SCAN+rVV10": [-0.7, 0.68, 5.9, 7.3, 8.2], "optB88-vdW": [-0.63, 0.56, 7.2, 8.3, 9.1], "RPBE": [-0.8, 0.59, 6.9, 8.1, 8.9], "bonds_at_the_saddle": "Ru–C 2.72 Å", "log10_prefactor": 13.3}, {"step": "Ru(EtCp)* → Ru(cyclo[C(CH2CH2)CHCHCHCH])* + H*", "rev-vdW-DF2": [0.04, 0.64, 6.7, 7.7, 8.4], "r²SCAN+rVV10": [-0.17, 0.63, 6.9, 7.8, 8.5], "optB88-vdW": [0.26, 0.75, 5.6, 6.8, 7.6], "RPBE": [0.46, 0.84, 4.6, 5.9, 6.9], "bonds_at_the_saddle": "C–H 1.59 Å", "log10_prefactor": 13.3}, {"step": "Ru(cyclo[C(CH2CH2)CHCHCHCH])* → Ru* + cyclo[C(CH2CH2)CHCHCHCH]*", "note": "Its top is the highest of several saddles.", "rev-vdW-DF2": [0.65, 1.47, -2.3, 0.4, 2.4], "r²SCAN+rVV10": [0.75, 1.71, -4.8, -1.6, 0.6], "optB88-vdW": [0.7, 1.33, -0.8, 1.7, 3.5], "RPBE": [0.97, 1.65, -4.3, -1.2, 1.0], "bonds_at_the_saddle": "Ru–C 2.96 Å", "log10_prefactor": 13.4}, {"step": "cyclo[C(CH2CH2)CHCHCHCH]* → cyclo[C(CHCH2)CHCHCHCH]* + H*", "times": "2", "rev-vdW-DF2": [-0.67, 0.23, 11.5, 11.8, 11.9], "r²SCAN+rVV10": [-0.78, 0.17, 12.2, 12.3, 12.4], "optB88-vdW": [-0.59, 0.32, 10.5, 10.9, 11.2], "RPBE": [-0.57, 0.31, 10.7, 11.0, 11.3], "bonds_at_the_saddle": "C–H 1.42 Å", "log10_prefactor": 13.8}, {"step": "cyclo[C(CHCH2)CHCHCHCH]* → cyclo[C(CHCH)CHCHCHCH]* + H*", "times": "2", "rev-vdW-DF2": [-0.21, 0.23, 11.6, 11.9, 12.1], "r²SCAN+rVV10": [-0.25, 0.25, 11.4, 11.7, 12.0], "optB88-vdW": [-0.18, 0.28, 11.2, 11.5, 11.8], "RPBE": [-0.18, 0.26, 11.3, 11.6, 11.9], "bonds_at_the_saddle": "C–H 1.57 Å", "log10_prefactor": 13.9}, {"step": "cyclo[C(CHCH)CHCHCHCH]* → cyclo[C(CHC)CHCHCHCH]* + H*", "times": "2", "rev-vdW-DF2": [-0.06, 0.59, 8.2, 9.0, 9.7], "r²SCAN+rVV10": [-0.18, 0.51, 9.0, 9.7, 10.3], "optB88-vdW": [-0.02, 0.68, 7.1, 8.2, 9.0], "RPBE": [-0.02, 0.64, 7.6, 8.6, 9.3], "bonds_at_the_saddle": "C–H 1.44 Å", "log10_prefactor": 14.2}, {"step": "cyclo[C(CHC)CHCHCHCH]* → cyclo[C(CC)CHCHCHCH]* + H*", "times": "2", "rev-vdW-DF2": [0.04, 0.75, 6.2, 7.4, 8.3], "r²SCAN+rVV10": [-0.11, 0.71, 6.6, 7.7, 8.5], "optB88-vdW": [0.11, 0.8, 5.7, 7.0, 7.9], "RPBE": [0.13, 0.82, 5.4, 6.8, 7.7], "bonds_at_the_saddle": "C–H 1.67 Å", "log10_prefactor": 14.0}, {"step": "cyclo[C(CC)CHCHCHCH]* → cyclo[C(CC)CCHCHCH]* + H*", "times": "2", "rev-vdW-DF2": [0.0, 0.57, 8.2, 9.1, 9.7], "r²SCAN+rVV10": [-0.19, 0.46, 9.4, 10.0, 10.5], "optB88-vdW": [0.06, 0.63, 7.6, 8.6, 9.3], "RPBE": [-0.01, 0.54, 8.5, 9.3, 9.9], "bonds_at_the_saddle": "C–H 1.59 Å", "log10_prefactor": 14.1}, {"step": "cyclo[C(CC)CCHCHCH]* → CCHCHCHCCC*", "times": "2", "rev-vdW-DF2": [0.16, 1.02, 4.0, 5.8, 7.1], "r²SCAN+rVV10": [0.25, 1.14, 2.7, 4.7, 6.2], "optB88-vdW": [-0.01, 0.93, 5.0, 6.6, 7.7], "RPBE": [-0.07, 1.08, 3.4, 5.3, 6.6], "bonds_at_the_saddle": "C–C 2.06 Å", "log10_prefactor": 14.8}, {"step": "CCHCHCHCCC* → CCHCHCHC* + C2*", "times": "2", "rev-vdW-DF2": [-0.27, 0.66, 6.4, 7.5, 8.4], "r²SCAN+rVV10": [-0.36, 0.67, 6.3, 7.5, 8.3], "optB88-vdW": [-0.27, 0.71, 5.9, 7.1, 8.0], "RPBE": [-0.12, 0.73, 5.7, 6.9, 7.9], "bonds_at_the_saddle": "C–C 1.90 Å", "log10_prefactor": 13.4}, {"step": "CCHCHCHC* → CCHCHCC* + H*", "times": "2", "rev-vdW-DF2": [0.33, 1.29, 1.2, 3.3, 4.8], "r²SCAN+rVV10": [0.19, 1.18, 2.3, 4.2, 5.6], "optB88-vdW": [0.42, 1.42, -0.3, 2.1, 3.8], "RPBE": [0.56, 1.5, -1.1, 1.4, 3.2], "bonds_at_the_saddle": "C–H 1.53 Å", "log10_prefactor": 14.6}, {"step": "CCHCHCC* → CCHCHC* + C*", "times": "2", "rev-vdW-DF2": [-0.14, 1.22, 0.3, 2.6, 4.1], "r²SCAN+rVV10": [-0.25, 1.09, 1.7, 3.7, 5.1], "optB88-vdW": [-0.09, 1.31, -0.6, 1.8, 3.5], "RPBE": [-0.17, 1.28, -0.3, 2.0, 3.7], "bonds_at_the_saddle": "C–C 2.06 Å", "log10_prefactor": 13.3}, {"step": "CCHCHC* → 2 CHC*", "times": "2", "rev-vdW-DF2": [0.33, 1.13, 2.0, 4.0, 5.4], "r²SCAN+rVV10": [0.19, 1.11, 2.2, 4.2, 5.6], "optB88-vdW": [0.37, 1.22, 1.1, 3.2, 4.8], "RPBE": [0.55, 1.21, 1.1, 3.3, 4.8], "bonds_at_the_saddle": "C–C 2.16 Å", "log10_prefactor": 13.9}, {"step": "CHC* → C2* + H*", "times": "4", "rev-vdW-DF2": [0.3, 1.2, 2.0, 4.0, 5.5], "r²SCAN+rVV10": [0.21, 1.2, 2.0, 4.0, 5.5], "optB88-vdW": [0.31, 1.24, 1.6, 3.7, 5.2], "RPBE": [0.38, 1.21, 2.0, 4.0, 5.5], "bonds_at_the_saddle": "C–H 1.50 Å", "log10_prefactor": 14.6}, {"step": "C2* → 2 C*", "times": "6", "rev-vdW-DF2": [-0.73, 1.11, 1.5, 3.5, 4.9], "r²SCAN+rVV10": [-0.88, 1.13, 1.3, 3.4, 4.8], "optB88-vdW": [-0.63, 1.2, 0.5, 2.7, 4.2], "RPBE": [-0.8, 1.32, -0.7, 1.7, 3.4], "bonds_at_the_saddle": "C–C 1.94 Å", "log10_prefactor": 13.3}, {"step": "2 H* → H2*, with no saddle by assumption", "times": "9", "note": "Many starts of H2* fell apart as they relaxed on the learned potential PET-MAD, so the simulation lets it split and rejoin with no saddle, beside any path that has one. DFT didn't test that.", "reaction_energy_eV": {"rev-vdW-DF2": 0.52, "r²SCAN+rVV10": 0.66, "optB88-vdW": 0.5, "RPBE": 0.49}}, {"step": "H2* → H2(g)", "times": "9", "rev-vdW-DF2": [0.78, 0.78, 6.4, 7.8, 8.7], "r²SCAN+rVV10": [0.94, 0.94, 4.7, 6.4, 7.5], "optB88-vdW": [0.69, 0.69, 7.4, 8.6, 9.4], "RPBE": [0.56, 0.56, 8.7, 9.7, 10.4], "log10_prefactor": 14.7}, {"step": "Ru* → Ru(s)", "reaction_energy_eV": {"rev-vdW-DF2": -1.53, "r²SCAN+rVV10": -1.58, "optB88-vdW": -1.46, "RPBE": -1.42}}, {"step": "Ru(s) + Al* → RuAl(s)", "reaction_energy_eV": {"rev-vdW-DF2": -0.38, "r²SCAN+rVV10": -0.54, "optB88-vdW": -0.37, "RPBE": -0.63}}]}, {"dose": "AlCl3", "sum": "AlCl3(g) → AlCl* + 2 Cl*", "steps": [{"step": "AlCl3(g) → AlCl3*", "rev-vdW-DF2": [-2.3, 0.0, 4.0, 4.7, 4.8], "r²SCAN+rVV10": [-2.6, 0.0, 3.1, 4.2, 4.7], "optB88-vdW": [-2.28, 0.0, 3.8, 4.7, 4.8], "RPBE": [-1.22, 0.0, 4.8, 4.8, 4.8]}, {"step": "AlCl3* → AlCl2* + Cl*, with no saddle by assumption", "note": "Many starts of AlCl3* fell apart as they relaxed on the learned potential PET-MAD, so the simulation lets it split and rejoin with no saddle, beside any path that has one. DFT didn't test that.", "reaction_energy_eV": {"rev-vdW-DF2": 0.0, "r²SCAN+rVV10": 0.04, "optB88-vdW": 0.06, "RPBE": 0.02}}, {"step": "AlCl2* → AlCl* + Cl*", "rev-vdW-DF2": [-0.18, 0.11, 11.2, 11.4, 11.6], "r²SCAN+rVV10": [-0.18, 0.12, 11.1, 11.3, 11.5], "optB88-vdW": [-0.12, 0.14, 11.0, 11.2, 11.4], "RPBE": [-0.07, 0.17, 10.6, 10.9, 11.1], "bonds_at_the_saddle": "Al–Cl 2.61 Å", "log10_prefactor": 12.4}]}, {"dose": "H2", "sum": "AlCl* + 59/2 H2(g) + 2 Cl* + 14 C* → Al* + 14 CH4(g) + 3 HCl(g)", "steps": [{"step": "H2(g) → H2*", "times": "59/2", "rev-vdW-DF2": [-0.78, 0.0, 5.8, 5.7, 5.7], "r²SCAN+rVV10": [-0.94, 0.0, 5.8, 5.7, 5.7], "optB88-vdW": [-0.69, 0.0, 5.8, 5.7, 5.7], "RPBE": [-0.56, 0.0, 5.8, 5.7, 5.7]}, {"step": "AlCl* → Al* + Cl*", "rev-vdW-DF2": [0.32, 0.64, 5.6, 6.8, 7.6], "r²SCAN+rVV10": [0.36, 0.77, 4.3, 5.7, 6.7], "optB88-vdW": [0.38, 0.66, 5.5, 6.7, 7.5], "RPBE": [0.73, 0.93, 2.5, 4.2, 5.5], "bonds_at_the_saddle": "Al–Cl 2.44 Å", "log10_prefactor": 12.5}, {"step": "H2* → 2 H*", "times": "59/2", "rev-vdW-DF2": [-0.52, 0.02, 13.0, 13.1, 13.1], "r²SCAN+rVV10": [-0.66, 0.01, 13.0, 13.1, 13.1], "optB88-vdW": [-0.5, 0.03, 13.0, 13.1, 13.1], "RPBE": [-0.49, 0.02, 13.0, 13.1, 13.1], "bonds_at_the_saddle": "H–H 1.18 Å", "log10_prefactor": 13.2}, {"step": "Cl* + H* → HCl*", "times": "3", "rev-vdW-DF2": [1.66, 1.68, -3.8, -0.6, 1.6], "r²SCAN+rVV10": [1.85, 1.87, -5.9, -2.4, 0.1], "optB88-vdW": [1.62, 1.63, -3.4, -0.2, 2.0], "RPBE": [1.47, 1.49, -1.8, 1.0, 3.0], "bonds_at_the_saddle": "Cl–H 1.32 Å", "log10_prefactor": 14.1}, {"step": "HCl* → HCl(g)", "times": "3", "rev-vdW-DF2": [0.41, 0.41, 10.4, 11.0, 11.4], "r²SCAN+rVV10": [0.5, 0.5, 9.5, 10.2, 10.8], "optB88-vdW": [0.42, 0.42, 10.4, 11.0, 11.4], "RPBE": [-0.01, 0.0, 13.0, 13.1, 13.1], "log10_prefactor": 14.6}, {"step": "C* + H* → CH*", "times": "14", "rev-vdW-DF2": [0.02, 0.97, 2.9, 4.8, 6.0], "r²SCAN+rVV10": [0.11, 1.08, 1.9, 3.9, 5.3], "optB88-vdW": [-0.02, 0.98, 2.9, 4.7, 6.0], "RPBE": [-0.03, 0.98, 2.9, 4.7, 6.0], "bonds_at_the_saddle": "C–H 1.61 Å", "log10_prefactor": 13.3}, {"step": "CH* + H* → CH2*", "times": "14", "rev-vdW-DF2": [0.67, 0.87, 3.7, 5.4, 6.5], "r²SCAN+rVV10": [0.82, 0.99, 2.4, 4.3, 5.6], "optB88-vdW": [0.6, 0.87, 3.8, 5.4, 6.6], "RPBE": [0.61, 0.85, 3.9, 5.6, 6.7], "bonds_at_the_saddle": "C–H 1.40 Å", "log10_prefactor": 13.1}, {"step": "CH2* + H* → CH3*", "times": "14", "rev-vdW-DF2": [0.27, 0.57, 6.8, 8.0, 8.7], "r²SCAN+rVV10": [0.37, 0.68, 5.6, 7.0, 7.9], "optB88-vdW": [0.24, 0.57, 6.8, 8.0, 8.7], "RPBE": [0.24, 0.55, 7.0, 8.1, 8.9], "bonds_at_the_saddle": "C–H 1.59 Å", "log10_prefactor": 13.0}, {"step": "CH3* + H* → CH4*", "times": "14", "rev-vdW-DF2": [0.2, 0.79, 5.4, 7.0, 8.2], "r²SCAN+rVV10": [0.37, 0.97, 3.5, 5.5, 6.8], "optB88-vdW": [0.04, 0.73, 6.1, 7.6, 8.7], "RPBE": [-0.13, 0.62, 7.3, 8.6, 9.5], "bonds_at_the_saddle": "C–H 1.55 Å", "log10_prefactor": 14.0}, {"step": "CH4* → CH4(g)", "times": "14", "rev-vdW-DF2": [0.2, 0.2, 11.3, 11.5, 11.6], "r²SCAN+rVV10": [0.25, 0.25, 10.7, 11.0, 11.2], "optB88-vdW": [0.22, 0.22, 11.0, 11.3, 11.4], "RPBE": [-0.13, 0.0, 13.0, 13.1, 13.1], "log10_prefactor": 13.2}]}]}, "competing_reactions": {"fastest_steps_of_each_reactant_and_ligand": {"Ru(EtCp)2*": [{"step": "Ru(EtCp)2* → Ru(cyclo[C(CH2CH2)CHCHCHCH])(EtCp)* + H*", "values": "as above"}, {"step": "Ru(EtCp)2* → Ru(EtCp)2(g)", "rev-vdW-DF2": [1.3, 1.3, 4.1, 6.5, 8.2], "r²SCAN+rVV10": [1.5, 1.5, 1.9, 4.7, 6.6], "optB88-vdW": [1.35, 1.35, 3.5, 6.0, 7.8], "RPBE": [-0.49, 0.0, 13.0, 13.1, 13.1], "log10_prefactor": 17.9}, {"step": "Ru(EtCp)2* → Ru(EtCp)* + (EtCp)*", "rev-vdW-DF2": [-1.84, -6.2, -2.8, -0.4], "r²SCAN+rVV10": [-2.02, 1.97, -6.8, -3.3, -0.8], "optB88-vdW": [-1.7, 1.93, -6.4, -3.0, -0.5], "RPBE": [-1.18, 2.21, -9.4, -5.5, -2.7], "bonds_at_the_saddle": "Ru–C 2.25 Å", "log10_prefactor": 14.0}], "AlCl3*": [{"step": "AlCl3* → AlCl2* + Cl*, with no saddle by assumption", "values": "as above"}, {"step": "AlCl3* → AlCl2* + Cl*", "rev-vdW-DF2": [0.0, 0.11, 11.6, 11.8, 11.9], "r²SCAN+rVV10": [0.04, 0.11, 11.6, 11.8, 12.0], "optB88-vdW": [0.06, 0.12, 11.4, 11.7, 11.8], "RPBE": [0.02, 0.17, 10.9, 11.2, 11.5], "bonds_at_the_saddle": "Al–Cl 2.43 Å", "log10_prefactor": 12.8}, {"step": "AlCl3* → AlCl3(g)", "rev-vdW-DF2": [2.3, 2.3, -7.3, -3.2, -0.4], "r²SCAN+rVV10": [2.6, 2.6, -10.5, -5.9, -2.7], "optB88-vdW": [2.28, 2.28, -7.1, -3.1, -0.3], "RPBE": [1.22, 1.22, 4.2, 6.3, 7.7], "log10_prefactor": 17.0}], "H2*": [{"step": "H2* → 2 H*", "values": "as above"}, {"step": "H2* → H2(g)", "values": "as above"}], "(EtCp)*": [{"step": "(EtCp)* → cyclo[C(CH2CH2)CHCHCHCH]* + H*", "rev-vdW-DF2": [-0.24, 0.5, 8.4, 9.1, 9.6], "r²SCAN+rVV10": [-0.39, 0.47, 8.7, 9.4, 9.8], "optB88-vdW": [-0.11, 0.6, 7.3, 8.2, 8.9], "RPBE": [0.03, 0.68, 6.4, 7.5, 8.3], "bonds_at_the_saddle": "C–H 1.55 Å", "log10_prefactor": 13.5}]}, "the_precursor_alone": {"about": "One dose and purge of the precursor on the clean face at 400 °C, in rev-vdW-DF2's simulation.", "gases_given_off_less_taken_up_per_nm2": {"H2(g)": 4.7, "Ru(EtCp)2(g)": -0.52}, "left_on_each_nm2": {"C*": 3.0, "CCCC*": 1.0, "Al*": 0.17, "CCC*": 0.053}, "one_of_its_routes": "Ru(EtCp)2(g) → Ru(s) + 7/2 CCCC* + 9 H2(g)", "steps": [{"step": "Ru(EtCp)2(g) → Ru(EtCp)2*", "values": "as above"}, {"step": "Ru(EtCp)2* → Ru(cyclo[C(CH2CH2)CHCHCHCH])(EtCp)* + H*", "values": "as above"}, {"step": "Ru(cyclo[C(CH2CH2)CHCHCHCH])(EtCp)* → Ru(EtCp)* + cyclo[C(CH2CH2)CHCHCHCH]*", "values": "as above"}, {"step": "Ru(EtCp)* → Ru(cyclo[C(CH2CH2)CHCHCHCH])* + H*", "values": "as above"}, {"step": "Ru(cyclo[C(CH2CH2)CHCHCHCH])* → Ru* + cyclo[C(CH2CH2)CHCHCHCH]*", "values": "as above"}, {"step": "cyclo[C(CH2CH2)CHCHCHCH]* → cyclo[C(CHCH2)CHCHCHCH]* + H*", "times": "2", "values": "as above"}, {"step": "cyclo[C(CHCH2)CHCHCHCH]* → cyclo[C(CHCH)CHCHCHCH]* + H*", "times": "2", "values": "as above"}, {"step": "cyclo[C(CHCH)CHCHCHCH]* → cyclo[C(CHC)CHCHCHCH]* + H*", "times": "2", "values": "as above"}, {"step": "cyclo[C(CHC)CHCHCHCH]* → cyclo[C(CC)CHCHCHCH]* + H*", "times": "2", "values": "as above"}, {"step": "cyclo[C(CC)CHCHCHCH]* → cyclo[C(CC)CCHCHCH]* + H*", "times": "2", "values": "as above"}, {"step": "cyclo[C(CC)CCHCHCH]* → CCHCHCHCCC*", "times": "2", "values": "as above"}, {"step": "CCHCHCHCCC* → CCHCHCHC* + C2*", "times": "2", "values": "as above"}, {"step": "CCHCHCHC* → CCHCHCC* + H*", "times": "2", "values": "as above"}, {"step": "CCHCHCC* → CCHCHC* + C*", "times": "2", "values": "as above"}, {"step": "CCHCHC* → 2 CHC*", "times": "2", "values": "as above"}, {"step": "CHC* → C2* + H*", "times": "4", "values": "as above"}, {"step": "C2* → 2 C*", "times": "5/2", "values": "as above"}, {"step": "C2* + C* → CCC*", "times": "7/2", "rev-vdW-DF2": [0.3, 1.3, -0.9, 1.5, 3.2], "r²SCAN+rVV10": [0.37, 1.39, -1.9, 0.7, 2.5], "optB88-vdW": [0.32, 1.32, -1.2, 1.3, 3.0], "RPBE": [0.2, 1.22, -0.1, 2.1, 3.7], "bonds_at_the_saddle": "C–C 1.98 Å", "log10_prefactor": 12.9}, {"step": "CCC* + C* → CCCC*", "times": "7/2", "rev-vdW-DF2": [0.07, 1.35, -1.5, 1.0, 2.8], "r²SCAN+rVV10": [0.18, 1.47, -2.8, 0.0, 1.9], "optB88-vdW": [0.06, 1.36, -1.6, 0.9, 2.7], "RPBE": [0.12, 1.35, -1.5, 1.0, 2.8], "bonds_at_the_saddle": "C–C 1.96 Å", "log10_prefactor": 12.9}, {"step": "2 H* → H2*, with no saddle by assumption", "times": "9", "values": "as above"}, {"step": "H2* → H2(g)", "times": "9", "values": "as above"}, {"step": "Ru* → Ru(s)", "values": "as above"}]}, "by_thermodynamics": {"about": "Each reactant's most favourable overall reaction by itself or with the film, whatever its rate, among the calculated solids and this network's gases, by rev-vdW-DF2's free energy at 300 °C.", "Ru(EtCp)2": {"reaction": "Ru(EtCp)2(g) → Ru(s) + 19/2 C(s) + 9/2 CH4(g)", "electronic energy, and free energy at 200, 300 and 400 °C with each gas at 1 bar, in eV": {"rev-vdW-DF2": [-4.77, -7.06, -7.48, -7.89], "r²SCAN+rVV10": [-4.83, -7.13, -7.55, -7.95], "optB88-vdW": [-4.96, -7.26, -7.68, -8.08], "RPBE": [-3.83, -6.12, -6.54, -6.95]}, "agreement": "The functionals agree on the sign at 300 °C, where they differ by up to 1.14 eV, or 16% of its mean size."}, "AlCl3": {"reaction": "AlCl3(g) → 1/2 [AlCl3]2(g)", "electronic energy, and free energy at 200, 300 and 400 °C with each gas at 1 bar, in eV": {"rev-vdW-DF2": [-0.63, -0.22, -0.14, -0.06], "r²SCAN+rVV10": [-0.72, -0.3, -0.23, -0.15], "optB88-vdW": [-0.65, -0.24, -0.16, -0.08], "RPBE": [-0.46, -0.05, 0.03, 0.11]}, "agreement": "The functionals disagree on the sign at 300 °C, where they differ by up to 0.26 eV, or 186% of its mean size."}, "H2": "none"}, "decomposition_in_the_gas": {"method": "Single points in Gaussian bases in our DFT code, on PBE0-D3(BJ) structures, for the single steps that a search with the learned potential OrbMol-v2 found likeliest. Saddles have transition-state theory's rates, and bonds that break without one a ceiling, from rejoining at every collision. The rates are for 10 Pa of the vapour in 100 Pa of N2, and are forward ones alone, so less is lost where the products rejoin. Surfaces, chains and routes of several steps aren't counted, and can be far faster. Against 5 measured rates of silanes' and aluminium alkyls' eliminations at high pressure, the rates were off by a mean factor of 18.1 in ωB97M-V, 19.8 in PBE0-D3(BJ) and 86.0 in r²SCAN-D4. As free-energy barriers, in ωB97M-V, 8 differences between them of over 0.2 eV (0.68 on average) were 29% off, and 100% had the right sign. So ωB97M-V missed our pass mark (tenfold, with differences under 50% off and 85% right in sign). No transition metal's rate was checked, nor the slowing at low pressure. These rates aren't in the simulation.", "Ru(EtCp)2": {"fastest_at_400_°C": "Ru(EtCp)2 → Ru(cyclo[C(CH2)CHCHCHCH])(EtCp) + CH3", "log10 of a ceiling on the calculated channels' forward rate per second at 200, 300 and 400 °C": {"ωB97M-V": [-18.3, -11.7, -7.0], "PBE0-D3(BJ)": [-16.8, -10.4, -5.9], "r²SCAN-D4": [-13.3, -7.5, -3.5], "ωB97M(2)": [-18.6, -11.9, -7.2], "CCSD(T)": [-17.8, -11.2, -6.6]}}, "AlCl3": {"fastest_at_400_°C": "AlCl3 → AlCl2 + Cl", "log10 of a ceiling on the calculated channels' forward rate per second at 200, 300 and 400 °C": {"ωB97M-V": [-40.4, -30.4, -24.0], "PBE0-D3(BJ)": [-38.6, -28.8, -22.6], "r²SCAN-D4": [-38.8, -29.1, -22.9], "ωB97M(2)": [-39.3, -29.6, -23.4], "CCSD(T)": [-39.3, -29.6, -23.4]}, "notes_on_the_results": {"doubts": ["The splitting of Al2Cl6 isn't counted as decomposition. In ωB97M-V, 0.134% of the formula units in 10 Pa are single AlCl3 at 100 °C, and 99.8% at 400 °C. The total lacks their reactions with each other, and the oligomers' own channels."]}}, "H2": {"fastest_at_400_°C": "H2 → 2 H", "log10 of a ceiling on the calculated channels' forward rate per second at 200, 300 and 400 °C": {"ωB97M-V": [-39.8, -31.6, -25.8], "PBE0-D3(BJ)": [-38.0, -30.1, -24.5], "r²SCAN-D4": [-39.4, -31.3, -25.6], "ωB97M(2)": [-39.8, -31.6, -25.8], "CCSD(T)": [-40.2, -31.9, -26.1]}}}}, "simulated_growth": {"about": "Simulated every 25 °C. Growth is the metal's atoms a nm² in the last cycle, and counts from 0.15. It's unlimited, as in chemical vapour deposition, if it's over 30 or if a dose of the precursor by itself still deposits over a quarter as much after 200 to 1,900 s of it, on the shared steps, which lack any traps or routes that this cycle's add. That deposit may then still be changing, by tenfold or more. What one reactant deposits otherwise is named at about that share, and etching is a net loss of the metal. Such rates assume an endless supply of gas. Self-limited growth needn't be saturated, since the cycle may clear the residues that stop a reactant by itself. A window is where growth is self-limited, the metal's share of the deposit is within 9 at.% of the film's, the precursor doesn't go on depositing with its residues, and no foreign solid is named. One is named only if it's favoured at the end of every dose (in unlimited growth, of the precursor's), among the elements and the incomplete set of compounds, nearly all binary, that were calculated. The face also has to hold over one atom a nm² of each of its foreign elements, even if only in whole ligands, so a solid may be favoured within a window too. Of several, the one that gains most for each of its atoms is named, though another may be more stable. Where the cycles swing, and no solid passes that test in all of them, one that passes it in over half of them is named. All four functionals put every checked deposition from a halide, a carbonyl or RuO4 too far uphill, by about half of its enthalpy's mean size, so a lack of growth, or etching, may be false even where they agree.", "doubt": "The precursor's carbon has no sink in the model's main runs, so any that stays shuts the face, and limits the growth by assumption. A lack of deposition by the precursor alone, or a window's upper end, is therefore no sign that it's stable. In the other limit, if its carbon can also become graphite with no barrier, which may be too easy, the precursor alone first goes on depositing at 225 °C in rev-vdW-DF2. Only bare C atoms and chains become graphite, so any other fragments can jam the face, and delay that by over 100 K. At 225 to 275 °C in rev-vdW-DF2; 225 to 300 °C in optB88-vdW the cycles don't settle, but swing, and their mean is given. Such swings need the model's uniform layer, and may not be real. Whether rev-vdW-DF2 has a window rests on which adsorbates are assumed to crowd each other.", "rev-vdW-DF2": {"outcomes": {"50 to 200 °C": "no growth of RuAl", "225 to 375 °C": "self-limited growth, off the film's composition", "400 to 475 °C": "self-limited growth", "500 °C": "no growth of RuAl; a dose converts or removes nearly all of the main solid within reach, so the amounts may depend on that assumed depth", "525 to 650 °C": "no growth of RuAl"}, "°C": [100, 150, 200, 250, 300, 350, 400], "Ru in a cycle": [0, 0, 0.13, 0.28, 0.57, 0.52, 0.35], "Al in a cycle": [0, 0, 0, 0.0068, 0.074, 0.088, 0.35], "Ru from the precursor alone, with no sink for its carbon": [0, 0, 0.016, 0, 0, 0, 0], "Ru from the precursor alone, if its residues can form solids, and its carbon graphite, with no barrier": [0, 0, 0.077, 1.8, 14, 100, 410], "where_the_layer_swings_from_cycle_to_cycle_so_that_the_last_ones'_mean_is_given": "225 to 275 °C", "C left in broken ligands by its first dose": [18, 19, 19, 19, 16, 11, 7.2], "at_200_°C_where_the_cycles_give_no_growth": {"left_on_each_nm2": {"AlCl*": 5.8, "C*": 1.9, "Cl*": 1.1, "Ru(cyclo[C(CH2CH2)CHCHCHCH])*": 0.95}}}, "r²SCAN+rVV10": {"outcomes": {"50 to 225 °C": "no growth of RuAl", "250 °C": "no growth of RuAl; a dose converts or removes nearly all of the main solid within reach, so the amounts may depend on that assumed depth", "275 to 350 °C": "self-limited growth, off the film's composition", "375 to 425 °C": "self-limited growth, off the film's composition; a dose converts or removes nearly all of the main solid within reach, so the amounts may depend on that assumed depth", "450 to 575 °C": "self-limited growth", "600 °C": "self-limited growth; a dose converts or removes nearly all of the main solid within reach, so the amounts may depend on that assumed depth", "625 °C": "self-limited growth", "650 °C": "no growth of RuAl"}, "°C": [100, 150, 200, 250, 300, 350, 400], "Ru in a cycle": [0, 0, 0, 0.049, 0.45, 0.65, 0.56], "Al in a cycle": [0, 0, 0, 0, 0.11, 0.21, 0.24], "Ru from the precursor alone, with no sink for its carbon": [0, 0, 0, 0.0059, 0, 0, 0], "Ru from the precursor alone, if its residues can form solids, and its carbon graphite, with no barrier": [0, 0, 0, 0.014, 0.37, 3.6, 16], "still_changing_in_the_last_cycle": "650 °C", "where_the_layer_swings_from_cycle_to_cycle_so_that_the_last_ones'_mean_is_given": "225 to 250 °C", "C left in broken ligands by its first dose": [18, 17, 18, 17, 16, 14, 12], "at_250_°C_where_the_cycles_give_no_growth": {"left_on_each_nm2": {"Cl*": 4.6, "H*": 3.0, "Ru(cyclo[C(CH2CH2)CHCHCHCH])*": 2.1, "AlHCl*": 1.2}}}, "optB88-vdW": {"outcomes": {"50 to 175 °C": "no growth of RuAl", "200 °C": "no growth of RuAl, with solid C favoured", "225 to 300 °C": "self-limited growth, off the film's composition", "325 to 375 °C": "self-limited growth, off the film's composition, with solid C favoured", "400 °C": "self-limited growth", "425 to 450 °C": "self-limited growth, with solid C favoured", "475 °C": "self-limited growth, off the film's composition, with solid C favoured; a dose converts or removes nearly all of the main solid within reach, so the amounts may depend on that assumed depth", "500 to 650 °C": "no growth of RuAl, with solid C favoured"}, "°C": [100, 150, 200, 250, 300, 350, 400], "Ru in a cycle": [0, 0.0057, 0.095, 0.26, 0.48, 0.56, 0.39], "Al in a cycle": [0, 0, 0, 0, 0.025, 0.055, 0.39], "Ru from the precursor alone, with no sink for its carbon": [0, 0.014, 0, 0, 0, 0, 0], "Ru from the precursor alone, if its residues can form solids, and its carbon graphite, with no barrier": [0, 0.016, 0.12, 2.5, 17, 160, 780], "where_the_layer_swings_from_cycle_to_cycle_so_that_the_last_ones'_mean_is_given": "225 to 300 °C", "C left in broken ligands by its first dose": [9.7, 13, 18, 20, 17, 11, 7.5], "at_200_°C_where_the_cycles_give_no_growth": {"left_on_each_nm2": {"AlCl*": 7.2, "CCHCHCHC*": 2.6, "C*": 0.98, "Cl*": 0.36}, "most_limiting_step": "CCHCHCC* → CCHCHC* + C*, in the dose and purge of H2. Its barrier on the bare face is 1.31 eV. Made ten times faster both ways, it raises the growth a few cycles later from 0.095 to 0.21, the most of 19 tried that pile up no residue. Over the last 20 of 200 more cycles the mean growth is 0.23 with that haste, and 0.096 without."}}, "RPBE": {"outcomes": {"50 to 650 °C": "no growth of RuAl"}, "°C": [100, 150, 200, 250, 300, 350, 400], "Ru in a cycle": [0, 0, 0, 0, 0, 0, 0], "Al in a cycle": [0, 0, 0, 0, 0, 0, -0.036], "Ru from the precursor alone, with no sink for its carbon": [0, 0, 0, 0, 0, 0, 0], "Ru from the precursor alone, if its residues can form solids, and its carbon graphite, with no barrier": [0, 0, 0, 0, 0, 0, 0], "still_changing_in_the_last_cycle": "425 to 450 °C", "where_the_film_loses_almost_only_Al,_which_can't_last": "400 °C", "C left in broken ligands by its first dose": [0, 0, 0, 0, 0, 0, 0], "at_400_°C_where_the_cycles_give_no_growth": {"left_on_each_nm2": {}}}, "rev-vdW-DF2, if every adsorbate crowds every other": {"50 to 125 °C": "no growth of RuAl", "150 to 175 °C": "no growth of RuAl, with solid C favoured", "200 to 225 °C": "no growth of RuAl", "250 °C": "self-limited growth, off the film's composition", "275 to 325 °C": "self-limited growth, off the film's composition, with solid C favoured", "350 to 400 °C": "self-limited growth, off the film's composition", "425 to 450 °C": "self-limited growth, off the film's composition, with solid C favoured", "475 °C": "self-limited growth, off the film's composition", "500 to 650 °C": "no growth of RuAl"}, "rev-vdW-DF2, if a metal atom can join or leave the film with one halogen, as at a kink": {"50 to 200 °C": "no growth of RuAl", "225 to 375 °C": "self-limited growth, off the film's composition", "400 to 475 °C": "self-limited growth", "500 °C": "no growth of RuAl; a dose converts or removes nearly all of the main solid within reach, so the amounts may depend on that assumed depth", "525 to 650 °C": "no growth of RuAl"}}, "one_simulated_cycle": {"about": "Cycle 66 of rev-vdW-DF2's simulation at 400 °C, on each nm². Only the largest amounts are given.", "doses": [{"dose": "Ru(EtCp)2", "gases_given_off_less_taken_up": {"H2(g)": 3.2, "Ru(EtCp)2(g)": -0.35}, "left_after_its_purge": {"AlCl*": 6.0, "C*": 3.3, "Al*": 0.89, "CCCC*": 0.72, "Cl*": 0.39}, "change_in_solids": {"RuAl(s)": 0.35}}, {"dose": "AlCl3", "gases_given_off_less_taken_up": {"AlCl3(g)": -0.38, "AlCl(g)": 0.027}, "left_after_its_purge": {"AlCl*": 6.8, "C*": 3.3, "Cl*": 0.73, "CCCC*": 0.72, "Al*": 0.51}, "change_in_solids": {"Ru(s)": 0.029, "RuAl(s)": -0.021}}, {"dose": "H2", "gases_given_off_less_taken_up": {"H2(g)": -9.8, "CH4(g)": 4.4, "HCl(g)": 1.1, "C2H4(g)": 0.27}, "left_after_its_purge": {"AlCl*": 6.2, "C*": 1.4, "Al*": 1.1, "Cl*": 0.3}, "change_in_solids": {"Ru(s)": -0.036, "RuAl(s)": 0.023}}]}, "simulated_window_up_to_400_°C": {"rev-vdW-DF2": "400 °C", "r²SCAN+rVV10": "none", "optB88-vdW": "400 °C", "RPBE": "none", "agreement": "The functionals disagree on whether there is one.", "rev-vdW-DF2, if every adsorbate crowds every other": "none", "rev-vdW-DF2, if a metal atom can join or leave the film with one halogen, as at a kink": "400 °C", "what the precursor's own deposition leaves of each window if its carbon can also become graphite with no barrier": {"rev-vdW-DF2": "none", "optB88-vdW": "none"}, "caveat": "Within rev-vdW-DF2's window, a long dose of the precursor by itself favours solid C. It might go on decomposing on that solid, which the model can't show, so a real window may end far lower.", "solids_within_a_cycle": "At 400 °C rev-vdW-DF2 favours solid C after Ru(EtCp)2, by 0.56 eV an atom; and C after AlCl3, by 0.56 eV an atom. The model keeps such atoms on top, for another dose to remove, so a real film may be less pure, or that solid.", "self-limited growth, without the window's other conditions": {"rev-vdW-DF2": "225 to 400 °C", "r²SCAN+rVV10": "275 to 400 °C", "optB88-vdW": "225 to 400 °C", "RPBE": "none"}}}